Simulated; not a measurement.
{"series": "Os adatoms on faces of Fe", "what_changes": "the face", "about": "These values are gathered from the members' own records, and the series may have further members that aren't given here. A pair of members is compared in the methods that have both. The methods disagree on it if two put it in opposite orders, each by more than any stated margin, and it's otherwise too close to tell if one is within that margin. Signs are counted likewise. A percentage is null where the mean size is within the margin. Agreement between methods doesn't show that they're right.", "quantities": [{"quantity": "barrier for hopping, in the easiest direction, in eV", "methods_and_checks": ["Plane-wave PAW in the DFT code. Sites and paths were searched on a learned potential that was corrected to each member's first method, and were converged in every semilocal one, while any hybrid's values are single points. A barrier for hopping is the highest saddle on the lowest route that was found from the adatom's lowest site to a copy of it, less that site's energy. On flat faces, mostly of metals, r²SCAN+rVV10's barriers have a median error of 26% against 87 measurements, which misses our mark of 20%."], "members": [{"member": "Fe(100)", "RPBE": 0.997, "r²SCAN+rVV10": 1.385}, {"member": "Fe(110)", "RPBE": 0.384, "r²SCAN+rVV10": 0.406}], "agreement": {"margin": 0.02, "r²SCAN+rVV10 against RPBE": {"on_each_member's_sign": {"agree": 2, "disagree": 0}, "on_each_pair's_order": {"agree": 1, "disagree": 0}, "mean_difference": 0.205, "mean_absolute_difference_as_percent_of_the_mean_size": 29.7, "mean_absolute_difference_in_changes_between_members_as_percent_of_their_mean_size": 59.7}}}, {"quantity": "adsorption energy, in eV", "methods_and_checks": ["Plane-wave PAW in the DFT code. Sites and paths were searched on a learned potential that was corrected to each member's first method, and were converged in every semilocal one, while any hybrid's values are single points. An adsorption energy is from the clean slab and the free atom, and is negative where the atom binds. Against 26 measured adsorption energies of metal atoms, nearly all on metals, r²SCAN+rVV10's median error is 26% (0.53 eV; always guessing the measured median gives 15%), and it binds too strongly in 21. That misses our mark of 10%."], "members": [{"member": "Fe(100)", "RPBE": -5.888, "r²SCAN+rVV10": -6.56}, {"member": "Fe(110)", "RPBE": -5.648, "r²SCAN+rVV10": -6.264}], "agreement": {"margin": 0.02, "r²SCAN+rVV10 against RPBE": {"on_each_member's_sign": {"agree": 2, "disagree": 0}, "on_each_pair's_order": {"agree": 1, "disagree": 0}, "mean_difference": -0.644, "mean_absolute_difference_as_percent_of_the_mean_size": 11.2, "mean_absolute_difference_in_changes_between_members_as_percent_of_their_mean_size": 23.3}}}]}